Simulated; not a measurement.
{"formula": "SnO", "space_group": "Pmn2_1", "property": "piezoelectric response", "method": {"name": "r²SCAN+rVV10, from the Berry phases and stresses of strained cells, the Born charges and the vibrations at Γ, at 0 K, with the response to a field in r²SCAN", "program": "dft", "known_error": "In our tests of r²SCAN on three crystals like wurtzite, d₃₃ was 2 to 20% from the measured one, and a soft crystal's coefficients, or those whose electrons' and atoms' parts largely cancel, can be much further off."}, "notes": ["The coefficients are the independent ones of one domain, in Voigt's notation, with x along a and y in the plane of a and b. e is for a held strain, and d for a free crystal.", "The values leave out spin–orbit coupling.", "The remaining notes are on the crystal's structure and ground state.", "A real form can lie above another if it is made at high pressure or temperature. DFT can also misrank two forms, as r²SCAN puts rutile above anatase, and hcp Co above bcc.", "The gap in r²SCAN+rVV10 is typically 20 to 30% too narrow, by our tests."], "caution": "The crystal's structure or ground state is in some doubt; see the notes after the results.", "values": {"largest_longitudinal_e_C_per_m2": 0.73, "largest_longitudinal_d_pC_per_N": 65.6, "largest_shear_d_pC_per_N": 74.6, "size_of_hydrostatic_d_pC_per_N": 31.8, "largest_longitudinal_g_mV_m_per_N": 432, "largest_thickness_coupling_k2_percent": 23.1, "largest_shear_thickness_coupling_k2_percent": 26.1, "largest_clamped_film_e31f_C_per_m2": 0.68, "largest_harvesting_figure_GPa": 4.0, "e_C_per_m2": {"e15": -0.06, "e24": 0.25, "e31": -0.3, "e32": 0.17, "e33": -0.73}, "d_pC_per_N": {"d15": -2.2, "d24": 14.2, "d31": 6.3, "d32": 27.6, "d33": -65.6}, "elastic_constants_GPa": {"C11": 113, "C12": 2.5, "C13": 16.4, "C22": 33.7, "C23": 11.8, "C33": 17.7, "C44": 17.9, "C55": 28.7, "C66": 6.9}}, "structure": {"cell": {"a": 3.303, "b": 5.757, "c": 4}, "sites": [["Sn", "2a", 0, 0.2295, 0], ["O", "2a", 0, 0.8935, 0.2154]], "relaxed_in": "r²SCAN+rVV10", "starting_structure": "a calculated one from the Materials Project"}, "ground_state": {"method": "r²SCAN+rVV10", "program": "dft", "energy_above_hull_meV_per_atom": 130, "magnetic_order": "none"}, "notes_on_the_results": {"notes": ["The longitudinal e is largest in size along c, at −0.73 C/m². Of that, +0.23 comes from the electrons with the atoms held, and −0.96 from the atoms' shifts, to which the vibration at 242 cm⁻¹ (51% Sn and 49% O, by kinetic energy) gives −0.51.", "A plate's most nearly longitudinal thickness vibration has a coupling k² of up to 23.1%, with the plate's normal along c. Along it, the static permittivity with the cell held is 11.4, and the stiffness against stretching is 18 GPa. A shear thickness vibration's k² is up to 26.1%, with the normal along (x, y, z) = (0.00, 0.49, 0.87).", "In a film that its substrate holds in the plane, the transverse coefficient e₃₁,f, which is the charge on its faces for a stretch in the plane, is up to 0.68 C/m² in size, with the film's normal along (x, y, z) = (0.57, 0.37, 0.74). The harvesting figure e₃₁,f²/ε is up to 4.0 GPa, with the normal along (x, y, z) = (0.00, 0.79, 0.61), where the film's relative permittivity is 10.9.", "In size, the largest longitudinal d is 65.6 pC/N, along c. The largest voltage coefficient g of a plate with electrodes on its faces, which is d over the free crystal's permittivity, both along its normal, is 432 mV m/N, along c. The largest shear coefficient of any cut is 74.6 pC/N in size, with the field along (x, y, z) = (0.00, 0.56, 0.83), and the shear in a plane that contains the field. The hydrostatic coefficient, which is the polarisation that an equal pressure on all sides gives, is 31.8 pC/N in size. For a field along the polar axis, in whichever sense gives the larger result, the least of the three principal strain coefficients is −27.6 pC/N.", "The remaining notes are on the crystal's structure and ground state.", "Another structure of this formula, a measured one (COD 1100021) in space group P4/nmm, lies 91 meV per atom below the crystal."]}, "run_times": {"this_property": ["r²SCAN+rVV10 finite-difference Γ-point phonons with their ground state (4 atoms, 180 k-points): 29 s on 16 vCPUs (AMD EPYC).", "r²SCAN DFPT permittivity and Born charges with their ground state (4 atoms, 180 k-points, 720-point k-mesh for the field's response in a reduced basis): 60 s on 4 vCPUs (AMD EPYC).", "r²SCAN+rVV10 single point with Berry-phase polarisation, 7 runs (4 atoms, 280 k-points): 9 to 14 s each on 4 vCPUs (AMD EPYC), summing to 82 s.", "Together these used 17 vCPU-minutes."]}}